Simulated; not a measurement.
{"formula": "Cs2Ag2CaBr6", "space_group": "C2/m", "property": "spin–orbit splittings at the band edges", "method": {"name": "r²SCAN with spin–orbit coupling", "program": "dft", "known_error": "In our tests on 11 semiconductors with no atom heavier than tellurium, r²SCAN's split-off energies were typically 5% under the measured ones (in Carrier and Wei, arXiv:cond-mat/0403409), while its gaps are usually too narrow, and its spin splittings have had only one test against measurement (Sakano et al., arXiv:1205.3005)."}, "notes": ["The bands, and so the gap, were made self-consistent with spin–orbit coupling, with no atom moved.", "The crystal has an inversion, which with time reversal keeps every level twofold, so no band's spins are split.", "Coordinates of k are in the reciprocal axes of the conventional cell.", "The remaining notes are on the crystal's structure and ground state.", "r²SCAN+rVV10 puts Cu's and Ag's filled d levels too high, so such a compound's gap is typically 1 to 2 eV too narrow, and can close."], "structure": {"cell": {"a": 14.779, "b": 7.793, "c": 7.744, "beta": 120.36}, "sites": [["Cs", "4i", 0.2452, 0, 0.7089], ["Ag", "4i", 0.4216, 0, 0.2969], ["Ca", "2a", 0, 0, 0], ["Br", "4i", 0.2234, 0, 0.159], ["Br", "8j", 0.044, 0.2508, 0.3011]], "relaxed_in": "r²SCAN+rVV10", "starting_structure": "a calculated one from the Alexandria database"}, "values": {"r²SCAN_gap_without_the_coupling_eV": 3.07, "r²SCAN_gap_with_the_coupling_eV": 3.05, "valence_top_at": "zone-boundary point k = (0, 0, 0.5)", "conduction_bottom_at": "Γ", "valence_spin_splitting_meV": 0, "valence_spin_splitting_coefficient_α_eV_Å": 0, "conduction_spin_splitting_meV": 0, "conduction_spin_splitting_coefficient_α_eV_Å": 0}, "ground_state": {"method": "r²SCAN+rVV10", "program": "dft", "energy_above_hull_meV_per_atom": 55, "magnetic_order": "none"}, "notes_on_the_results": {"notes": ["Without the coupling, neither edge is a threefold level that lies clear of the other bands, so no split-off energy is given."]}, "run_times": {"this_property": ["r²SCAN single point, 2 runs (11 atoms): 12 s (3×3×3 k-mesh) and 32 s (120 k-points) on 4 vCPUs (Intel Xeon).", "r²SCAN single point with band energies (11 atoms, 3×3×3 k-mesh, bands at 66 k-points): 15 s on 16 vCPUs (Intel Xeon).", "r²SCAN single point with band energies (11 atoms, 3×3×3 k-mesh, bands at 21 k-points): 16 s on 4 vCPUs (Intel Xeon).", "r²SCAN+SOC single point with band energies (11 atoms, 3×3×3 k-mesh, with a search for the band edges over many further k-points): 16 s on 16 vCPUs (Intel Xeon).", "Together these used 12 vCPU-minutes."]}}